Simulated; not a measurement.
{"formula": "Ta2O5", "space_group": "C2/c", "property": "point defect", "of": {"defect": "S on O's site", "site": ["O", "8f", 0.1103, 0.4452, 0.975]}, "method": {"name": "r²SCAN supercell at one k-point, searched from several starting structures in PBEsol, corrected for its size, and set against HSE06's band edges, with the energies of the states that are stable or nearly so from a larger supercell of 168 atoms", "program": "VASP 6.6.1, with our DFT code for the band edges and the permittivity, and pydefect 0.10.1 for the correction", "known_error": "This sort of defect wasn't checked systematically, but donors' levels deeper than 0.1 eV were 0.4 eV from measured ones on average, and anion vacancies' 0.6 eV; formation energies were 0.5 eV off for Schottky and Frenkel pairs, nearly all in halides, and a like calculation of neutral oxygen vacancies was 0.8 eV off; those tests had no larger supercell."}, "notes": ["The remaining notes are on the crystal's structure and ground state.", "In a wide-gap oxide of Ti, V, Nb, Ta, Mo or W, the gap in r²SCAN is typically 0 to 15% below the measured edge of absorption, by our tests."], "caution": "Some of these results are doubtful; see the notes after them.", "values": {"host_band_gap_eV": 4.69, "stable_charges": [4, 0], "further_charges_may_be_stable": true, "transition_levels": [{"charges": "+4/0", "above_valence_band_eV": 2.44, "below_conduction_band_eV": 2.26}], "formation_energy_with_fermi_level_at_valence_band_top_eV": {"+4": -7.85, "+3": -4.74, "+2": -2.97, "+1": -0.34, "0": 1.9, "-1": 6.59}, "formation_energy_with_fermi_level_in_mid_gap_eV": null, "growth_for_these_energies": {"favours_the_defect": "most", "chemical_potentials_from_elements_at_0_K_eV": {"S": -0.19, "O": -3.04}, "in_equilibrium_with": ["solid TaS₃", "solid TaS₂ from the Materials Project"]}, "capture_of_a_carrier": {"charge_before": 1, "captures": "electron", "zero_phonon_line_eV": 2.46, "relaxation_energy_eV": 0.99, "mean_phonon_energy_meV": 54, "huang_rhys_factor": 18.5, "classical_barrier_to_nonradiative_capture_eV": 0.54, "emission_peak_if_radiative_eV": 1.47, "emission_width_at_300_K_eV": 0.62}}, "structure": {"cell": {"a": 12.82, "b": 4.867, "c": 5.534, "beta": 103.83}, "sites": [["Ta", "8f", 0.1403, 0.2463, 0.2653], ["O", "4e", 0, 0.1032, 0.25], ["O", "8f", 0.1103, 0.4452, 0.975], ["O", "8f", 0.2049, 0.0707, 0.6276]], "relaxed_in": "r²SCAN", "starting_structure": "a calculated one from the Open Quantum Materials Database"}, "ground_state": {"method": "r²SCAN", "program": "our DFT code", "energy_above_hull_meV_per_atom": 0, "magnetic_order": "none"}, "notes_on_the_results": {"notes": ["Charges from +4 to −2 were calculated, in a supercell of 70 atoms whose images lie 9.7 Å apart. There, at one mean-value k-point, away from Γ, VASP relaxed 119 defect structures with PBEsol, and then, with r²SCAN, the best at each charge that the defect held. A relaxation stops, often at its first step in the second functional, once it is predicted to gain under 4 meV more in the first or 8 meV in the second, and that gain is counted. One that runs out of steps may have up to 50 meV left. The size correction (after Kumagai and Oba) uses a static permittivity of 20 to 47 by axis. Each of three sites of O had its own search through the charges. The numbers here are for the site O2, on which the defect costs least in r²SCAN, to within 0.1 eV, in mid-gap.", "Aligned by the mean electrostatic potential, HSE06's valence-band top lies 0.72 eV below r²SCAN's, and its conduction-band bottom 0.33 eV above r²SCAN's, whose gap is 3.64 eV with the supercell's settings. These values leave out spin–orbit coupling, which narrows the ground state's gap by 0.04 eV. Unless it is said below, a deep level stays put while those edges move, so its depth changes by that edge's shift.", "With r²SCAN, VASP also relaxed the states that are stable or nearly so in a larger supercell, of 168 atoms whose images lie 12.8 Å apart, and corrected them likewise. That changed their energies by +0.32 eV at +4, +0.28 eV at +3, +0.15 eV at +2, −0.01 eV at +1, −0.03 eV at 0 and −0.03 eV at −1. The results include those changes, while the structures, the relaxation that follows a capture and any other state's energy are the first cell's. Counting from the valence-band top, the first cell alone gave (+4/0) at 2.52 eV. A still larger cell might move the formation energy by up to as much again, either way.", "The level (+4/0) takes more than one electron at once (negative U), and there the charge +3 lies 0.67 eV higher, +2 lies 0.01 eV higher and +1 lies 0.20 eV higher. No negative state was found to be stable in the gap (though −1 misses by under 0.01 eV).", "At a charge of 0, it has 2 Ta at 2.23 to 2.37 Å, where O had 2 Ta at 1.84 to 1.99 Å, and lies 0.6 Å off the site. At a charge of +4, it has 2 O at 1.56 to 1.62 Å, where O had 2 Ta at 1.84 to 1.99 Å, and lies 1.5 Å off the site, and one Ta atom has moved 1.5 Å away from the defect's site.", "At a charge of +2 it or the atoms near it can rearrange, but the best such structure that was found misses being stable by 0.01 eV where it comes nearest: it has 1 O at 1.68 Å, where O had 2 Ta at 1.84 to 1.99 Å, and lies 0.8 Å off the site.", "At a charge of +1 the defect can capture an electron from the conduction-band bottom, which frees 2.46 eV. The atoms then move, by 2.7 amu^½ Å in mass-weighted distance, and give 0.99 eV to phonons, so the emission peaks at 1.47 eV. Of that relaxation, 0.32 eV is the correction for the cell's size, mostly for the ions' polarisation beyond it. The motion and its forces are only those within the cell. By the forces that set off that motion, the phonons' mean energy is 54 meV, and so the Huang–Rhys factor is 18. That makes the band 0.55 eV wide at half its height in the cold, and 0.62 eV at 300 K. The two states' parabolas cross 0.54 eV up, which is the classical barrier to capture without light. Any error in HSE06's gap passes into these energies. This capture is at the level (+1/0), 2.23 eV above the valence-band top and 2.46 eV below the conduction-band bottom. That isn't among the levels above, since the state at a charge of +1 misses being stable by 0.20 eV where it comes nearest. In that state, with one unpaired electron and 65% of the atoms' spin on one S, it has 2 Ta at 2.39 to 2.43 Å and 8 O at 2.69 to 2.90 Å, where O had 2 Ta at 1.84 to 1.99 Å and 4 O at 2.75 to 2.85 Å, and lies 0.6 Å off the site. Stiff modes rule the phonons' mean energy, so the Huang–Rhys factor is a lower bound. In our tests in GaN, this method's emission peaks were 0.15 to 0.9 eV too low.", "The levels on the other sites are only for information, and are from r²SCAN's energies in the first supercell, counted from HSE06's valence-band top. On O1 it costs 0.15 eV more in mid-gap, and has (+4/+2) at 1.92 eV; (+2/0) at 2.08 eV. On O3 it costs 1.02 eV more in mid-gap, and has (+4/0) at 2.32 eV.", "These numbers aren't settled, and are only for information. In mid-gap the formation energy came out at 1.54 eV.", "O₂ is taken as no richer than at 1000 K and 1 bar, and all else is at 0 K. With the Fermi level less than 1.96 eV above the valence-band top its energy is below zero, so it would form until it had pushed the Fermi level back.", "At a charge of −1, where it isn't stable, the last carriers may be the band's own, which only so small a cell holds near the defect. No charge more positive than +4 was calculated, though it may reach one, so a level may be missing, and the formation energy too high. An electron that might trap itself beside it wasn't sought. Only the nearest neighbours are listed, so longer bonds may be left out. An element's sites are numbered in the order in which the structure lists them. In such a compound of Ta, HSE06's gap may be too wide as well as too narrow, and the levels' depths err with it. The edges' error also passes into the formation energies of charged states, and of those with a shallow or localised carrier."]}, "run_times": {"this_property": ["Our DFT code, r²SCAN single point (14 atoms, 60 k-points): 4 s on 4 vCPUs (AMD EPYC).", "Our DFT code, HSE06 single point with band energies (14 atoms, 36 k-points, bands at 7 k-points): 61 s on 16 vCPUs (AMD EPYC).", "Our DFT code, r²SCAN single point with band energies (14 atoms, 120 k-points, bands at 4 k-points): 8 s on 4 vCPUs (AMD EPYC).", "Our DFT code, r²SCAN DFPT Γ-point phonons, permittivity and Born charges with their ground state (14 atoms, 60 k-points, 60-point k-mesh for the density and further k-points of its own for the field's response): 23 s on 16 vCPUs (AMD EPYC).", "pydefect, finite-size charge corrections, 137 runs: 1 to 3 s each on 4 vCPUs, summing to 5.0 min.", "Its runs, timed or not, include those on the perfect crystal, and any on an element, but not those behind its hull of competing phases."]}}